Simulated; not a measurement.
{"formula": "Mn2Fe3", "space_group": "P4/mmm", "property": "Bader charges", "method": {"name": "r²SCAN, with Bader's analysis of the density", "program": "our DFT code", "known_error": "In our tests on over 100 crystals, our DFT code's and VASP's mean charges of an element differed by 0.01 e in the median, and by about 0.3 e at most, in perchlorates, where our DFT code's match a calculation with all the electrons."}, "notes": ["Sites are numbered by element in the order of the structure's list, and are given only where an element's atoms differ by 0.05 e or more.", "A Bader charge is not an oxidation state: in a salt it's usually smaller, and in an alloy it also counts how the atoms share the space.", "Our own script averages the atoms' charges, and gives any maximum of the density on a bond between two like atoms of a non-metal or metalloid to those atoms.", "Electrons between the atoms, as in an electride, count as an atom's unless the density has a maximum there.", "The remaining notes are on the crystal's structure and ground state.", "r²SCAN puts the magnetic metals Cr, Fe and Co too low in energy beside many of their compounds, so one that has been made can seem unstable, most of all where that element is among its competing phases.", "r²SCAN can give a metal moments that are too large, or that the real one lacks, and can choose the wrong order.", "r²SCAN's large moments on Mn made several metals' volumes over 5% too large in our tests."], "caution": "The crystal's structure or ground state is in some doubt; see the notes after the results.", "structure": {"cell": {"a": 2.697, "c": 17.594}, "sites": [["Mn", "2g", 0, 0, 0.1906], ["Mn", "2g", 0, 0, 0.3963], ["Fe", "1a", 0, 0, 0], ["Fe", "1d", 0.5, 0.5, 0.5], ["Fe", "2h", 0.5, 0.5, 0.0896], ["Fe", "2h", 0.5, 0.5, 0.2927]], "relaxed_in": "r²SCAN", "starting_structure": "a guess, made by putting other elements into another crystal's structure, and relaxing or resizing it with learned potentials"}, "values": {"mean_charges_e": {"Mn": 0.21, "Fe": -0.14}, "charges_of_unlike_sites_e": {"Fe1": -0.02, "Fe2": -0.21, "Fe3": -0.09, "Fe4": -0.21}, "mean_basin_volumes_Å3": {"Mn": 12.6, "Fe": 12.9}}, "ground_state": {"method": "r²SCAN", "program": "our DFT code", "energy_above_hull_meV_per_atom": 123, "magnetic_order": "ferrimagnetic"}, "notes_on_the_results": {"notes": ["The remaining notes are on the crystal's structure and ground state.", "A non-collinear magnetic order, of which none was calculated, is likely to be lower.", "In its magnetic order, a distortion shifts atoms by up to 0.04 Å, which is averaged out in the structure that is given."]}, "run_times": {"this_property": ["Our DFT code, r²SCAN single point with Bader charges (10 atoms, 676 k-points, spin-polarised): 2.8 min on 4 vCPUs (AMD EPYC)."]}}